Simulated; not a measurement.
{"fragment": "Mo(CH3C(CH2)(CH3)N)", "formula": "MoC4H8N", "face": "hexagonal MoSi₂(10-11)", "about": "Part of a network of reactions for the thermal atomic layer deposition of MoSi2 on itself. The slab was cut from the crystal at rev-vdW-DF2's lattice (a = 4.612, c = 6.600 Å), and is 6.8 Å thick, with its lowest 45% of atoms held and Si outermost. In rev-vdW-DF2 it had the lowest surface energy, by only 0.7%, of 24 endings of 6 low-index faces that aren't polar, each in its smallest cell, at chemical potentials midway between those of the film's equilibria with its two neighbouring solids. In rev-vdW-DF2's tests of this slab with Cl, CO and an adatom, a finer k-mesh than the energies' moved an energy of adsorption by up to 0.02 eV (1.5%), a wider cell (where the site was the same) by 0.02 eV (1.3%), and more held layers by 0.03 eV (2.0%), where the percentages are of those energies' mean size. The solid MoSi2 of a cycle's reactions is the usual form, against which this one's static energy is +0.028 eV an atom in rev-vdW-DF2. The film is taken to be this form of the crystal, though it may grow in another, or be amorphous.", "method": "Plane-wave PAW DFT. rev-vdW-DF2 made the structures and vibrations, from starts that learned potentials proposed, and r²SCAN+rVV10, optB88-vdW and RPBE are single points on those structures. optB88-vdW is close kin to rev-vdW-DF2, so their agreement shows little, and RPBE has no dispersion, so it binds large fragments too weakly. A star marks what is adsorbed. Each fragment is alone in its cell on a clean face, where a film that grows is crowded and rough. Energies are electronic, with no zero-point energy unless they say so. The slab is Mo18Si42, with its lowest 27 atoms held, in a cell of 1.07 nm² by 25 Å, with a dipole correction. Its k-mesh is 2×2 shifted for structures and 3×3 for energies, which are extrapolated from a Gaussian smearing of 0.2 eV. Each energy had a search for lower electronic states. rev-vdW-DF2's also tested for a magnet, and the other methods have spin only where it found one. Free molecules and solids were relaxed in rev-vdW-DF2 too, in cells and meshes of their own, and each method has one cutoff for them and the slab. Atoms count as bonded within 1.22 times the sum of their covalent radii plus 0.1 Å, and hollows of different stacking aren't told apart. Wavenumbers are with the slab held still, so by the reduced mass the stretch of a bond to one of its atoms is too low, by up to about half where that atom is much the lighter.", "search": "The learned potential PET-MAD relaxed 112 starts, which were made by docking it at random sites. It then tried 96 changes to the lowest. Another learned potential relaxed 144 more starts. DFT relaxed 5 of the proposed structures.", "known_errors": ["Against 9 binding energies of H, O and small molecules on Ru, Rh and Ir, derived from measurements, the mean absolute error was 0.33 eV (29% of the mean size) in rev-vdW-DF2, 0.49 (43%) in r²SCAN+rVV10, 0.33 (29%) in optB88-vdW and 0.29 (25%) in RPBE. In rev-vdW-DF2, all of them were too strong. RPBE's error is mostly that of NH₃ and two alkanes, which it binds too weakly or not at all. In rev-vdW-DF2, 7 differences between them of over 0.2 eV (0.61 on average) were 25% off, and 100% had the right sign. So rev-vdW-DF2 missed our pass mark (0.2 eV and 25%, with differences under 50% off and 85% right in sign). Trends between faces are barely tested. No measured case had a halogen, a precursor or a large ligand, or was on Mo or a compound.", "In all 26 whole reactions that were checked against tabulated enthalpies (of metal halides, carbonyls and RuO₄), all four methods put the way from the gaseous precursor to the film too far uphill, by a mean 1.6 to 1.9 eV a molecule (47% to 57% of the mean size). Their spread doesn't show this error, and how it's shared among the steps is unknown.", "A random 75 early fragments were searched again, about three times as hard and from another seed. In rev-vdW-DF2 that found a state over 0.1 eV lower (3% of a mean formation energy) in 6 of them, by at most 0.8 eV. The larger ones among them had had about 50 to 65 starts on PET-MAD, where later ones have 112."], "first_starts_that_became_something_else_on_PET-MAD": {"Mo(cyclo[C(CH3)2CH2N])*": 12, "Mo* + CH3C(CH2)(CH3)N*": 1}, "formation_energy_eV": {"reaction": "Mo(solid) + 4 CH4(g) + NH3(g) → Mo(CH3C(CH2)(CH3)N)* + 5.5 H2(g)", "rev-vdW-DF2": 2.67, "r²SCAN+rVV10": 2.88, "optB88-vdW": 2.56, "RPBE": 4.19, "range": "1.63 eV, 53% of their mean size (0.32 eV without RPBE)", "signs": "agree"}, "in_rev-vdW-DF2": {"bonded": "Mo to 1 Mo and 4 Si; N to 2 Si", "bonds_to_the_slab_Å": {"Mo1–Si(s)": [2.4, 2.41, 2.43, 3.1], "Mo1–Mo(s)": [2.63], "N14–Si(s)": [1.8, 1.88]}, "own_bonds_Å": {"Mo1–C2": 2.17, "C2–C5": 1.53, "C5–C6": 1.53, "C5–C10": 1.53, "Mo1–N14": 2.31, "C5–N14": 1.52}, "bader_charge_e": -1.14, "bader_charges_e": {"Mo1": 0.58, "C2": -0.32, "C5": 0.31, "C6": 0.02, "C10": 0.02, "N14": -1.74}, "work_function_eV": {"clean": 5.07, "with_it": 4.37}, "d_band_centre_of_the_bonded_atoms_when_clean_eV": -0.1, "largest_move_of_a_slab_atom_Å": 0.39, "wavenumbers_cm-1": "61 81 123 176 191 216 226 263 269 294 352 373 445 481 489 561 614 792 874 907 937 948 984 1007 1121 1197 1225 1346 1359 1374 1420 1427 1441 1444 2921 2922 2926 2985 2987 2993 3006 3013", "poses_and_their_eV_above_it_on_the_structures_mesh": [["Mo to 1 Mo and 4 Si; N to 2 Si", 0.0], ["Mo to 2 Mo and 4 Si; C to 1 Si", 0.25], ["Mo to 2 Mo and 4 Si; C to 1 Si; N to 1 Si", 0.49], ["Mo to 1 Mo and 4 Si; C to 1 Si; N to 1 Si", 0.56], ["Mo to 1 Mo and 4 Si; C to 1 Si", 0.59]], "structure_Å": "Mo1 0.00 0.00 0.78; C2 0.74 0.42 2.78; H3 -0.01 0.23 3.56; H4 1.62 -0.24 2.95; C5 1.15 1.88 2.59; C6 0.05 2.83 3.08; H7 -0.05 2.76 4.17; H8 -0.92 2.59 2.62; H9 0.30 3.88 2.83; C10 2.50 2.26 3.19; H11 3.29 1.58 2.84; H12 2.78 3.29 2.92; H13 2.45 2.18 4.29; N14 1.20 1.95 1.07; Mo(s) 1.62 -0.66 -1.18; Si(s) -0.32 1.15 -1.30; Si(s) -2.32 -0.10 0.06; Si(s) 2.65 1.41 0.00; Si(s) -0.63 -2.24 0.15; Si(s) 0.76 3.26 -0.09"}, "run_times": ["a search for a fragment's poses with the learned potential PET-MAD (74 atoms): 516 s on 16 vCPUs (AMD EPYC).", "relaxations with a learned potential, and not DFT (74 atoms): 34 s on one shared H100.", "rev-vdW-DF2 relaxation of a slab, 6 runs (60 to 74 atoms): 35 to 394 s each on 16 vCPUs (AMD EPYC, Intel Xeon).", "rev-vdW-DF2 single point on a slab, with a search for lower electronic states, 3 runs (60 to 74 atoms): 21 to 293 s each on 16 vCPUs (AMD EPYC, Intel Xeon).", "r²SCAN+rVV10 single point on a slab, with a search for lower electronic states, 2 runs (60 to 74 atoms): 94 to 98 s each on 16 vCPUs (AMD EPYC, Intel Xeon).", "optB88-vdW single point on a slab, with a search for lower electronic states, 2 runs (60 to 74 atoms): 35 to 38 s each on 16 vCPUs (AMD EPYC, Intel Xeon).", "RPBE single point on a slab, with a search for lower electronic states, 2 runs (60 to 74 atoms): 26 to 33 s each on 16 vCPUs (AMD EPYC, Intel Xeon).", "rev-vdW-DF2 force constants of an adsorbate by finite differences in the DFT code, 3 runs (74 atoms): 220 to 646 s each on 16 vCPUs (AMD EPYC, Intel Xeon)."]}